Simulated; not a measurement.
{"material": "amorphous Ti₀.₈Mg₀.₂O₁.₈ on 4H-SiC", "family": "amorphous insulators on GaN and silicon carbide", "design": {"channel": "4H-SiC", "host": "Ti", "guest": "Mg", "share": 0.2, "nitrogen": 0}, "what": "one periodic stack of amorphous Ti₀.₈Mg₀.₂O₁.₈ and 4H-SiC(0001), with two interfaces", "formula": "Mg7Ti28C120H24O75Si120", "method": "Quenched from the melt with the learned potential PET-MAD, and partly relaxed in r²SCAN with the channel's inner planes held. The barriers use this stack's line-up, HSE06 edges for the channel, and dielectric-dependent PBE0 edges for the vibrating glass. The channel is two mirrored halves, whose backs are capped with hydrogen and face each other across a gap.", "check_against_measurements": {"summary": "Barriers for holes were compared with 18 photoemission values from three groups, mostly of simple oxides on GaN. A change of insulator within one group's values was 0.63 eV off, against 1.03 eV for predicting no change, but among the metal oxides alone it was hardly better than predicting no change. Barriers for electrons failed the same check (1.6 eV off, no better than no change), and oxynitrides, the interface's own dipole and the other properties are unchecked.", "properties": {"barrier for holes": {"bar": "missed, with an error in a change of 0.63 eV, where 0.5 was allowed and predicting no change gives 1.03", "least_change_taken_as_resolved": "0.65 eV"}}, "failed": {"barrier for electrons": "an error in a change of 1.63 eV, against a bar of 0.50 and 1.60 for predicting no change"}}, "known_limit": "Against 12 measured cases on GaN and SiC, ten of this method's conduction edges were within about 0.8 eV, as often high as low. MgO's was about 3 eV too low, and that of an oxide of Al and Ti 1.5 eV too high. So a change in the barrier for electrons between insulators was no better than predicting none.", "caveats": ["By our own rule, a cell is partly crystallised if its cations' strongest Bragg peak is over half a perfect crystal's. Glassy ones have 0.15 to 0.4 of it, and some lie between.", "The hybrid's gaps of these glasses can miss those of real films by about 2 eV either way. Silica's is 9.9 eV against a measured 8.9 (Afanas'ev and Stesmans, 2000), and MgO's barriers on GaN are 2.3 eV for holes and 0.1 for electrons, against a measured 1.2 and 2.8 (Supardan and colleagues, 2019)."], "quench_ps": 13.8, "partly_crystallised": false, "strongest_bragg_peak_of_the_cations": 0.389, "barriers_ev": {"electrons": -0.38, "holes": 2.192}, "r2scan_gap_at_one_k_point_ev": 1.447, "largest_force_left_ev_angstrom": 0.062, "structure_from_learned_potential": {"lattice_angstrom": [[9.228, 5.328, 0.0], [-9.228, 5.328, 0.0], [0.0, 0.0, 42.69]], "sites_fractional": [["Si", 0.9997, 0.5026, 0.6419], ["Si", 0.1639, 0.8329, 0.6401], ["Si", 0.0, 0.001, 0.6422], ["Si", 0.1663, 0.3404, 0.6423], ["Si", 0.333, 0.6698, 0.6423], ["Si", 0.3252, 0.1631, 0.6421], ["Si", 0.4969, 0.5039, 0.6425], ["Si", 0.669, 0.8374, 0.6422], ["Si", 0.5013, 0.011, 0.643], ["Si", 0.6649, 0.3353, 0.6427], ["Si", 0.8322, 0.6717, 0.6416], ["Si", 0.8349, 0.172, 0.6447], ["C", 0.1664, 0.6682, 0.6268], ["C", 0.3315, 0.0006, 0.6269], ["C", 0.1637, 0.1701, 0.6277], ["C", 0.3333, 0.5043, 0.6268], ["C", 0.5011, 0.8399, 0.6293], ["C", 0.496, 0.3334, 0.6287], ["C", 0.6646, 0.6688, 0.6269], ["C", 0.8347, 0.0044, 0.6281], ["C", 0.6689, 0.1717, 0.6277], ["C", 0.8316, 0.5029, 0.6281], ["C", 0.9991, 0.8354, 0.6263], ["C", 0.9987, 0.3362, 0.6273], ["Si", 0.1666, 0.6665, 0.5828], ["Si", 0.3333, 0.0002, 0.5829], ["Si", 0.1659, 0.1673, 0.5833], ["Si", 0.3333, 0.5007, 0.583], ["Si", 0.5003, 0.8347, 0.5838], ["Si", 0.4991, 0.3332, 0.5836], ["Si", 0.6661, 0.667, 0.583], ["Si", 0.8338, 0.0012, 0.5836], ["Si", 0.6675, 0.1676, 0.5835], ["Si", 0.8328, 0.5001, 0.5834], ["Si", 0.9996, 0.8337, 0.5826], ["Si", 0.9994, 0.3334, 0.5834], ["C", 0.1667, 0.5, 0.5683], ["C", 0.3333, 0.8333, 0.5683], ["C", 0.1667, 1.0, 0.5683], ["C", 0.3333, 0.3333, 0.5683], ["C", 0.5, 0.6667, 0.5683], ["C", 0.5, 0.1667, 0.5683], ["C", 0.6667, 0.5, 0.5683], ["C", 0.8333, 0.8333, 0.5683], ["C", 0.6667, 1.0, 0.5683], ["C", 0.8333, 0.3333, 0.5683], ["C", 0.0, 0.6667, 0.5683], ["C", 0.0, 0.1667, 0.5683], ["Si", 0.1667, 0.5, 0.524], ["Si", 0.3333, 0.8333, 0.524], ["Si", 0.1667, 1.0, 0.524], ["Si", 0.3333, 0.3333, 0.524], ["Si", 0.5, 0.6667, 0.524], ["Si", 0.5, 0.1667, 0.524], ["Si", 0.6667, 0.5, 0.524], ["Si", 0.8333, 0.8333, 0.524], ["Si", 0.6667, 1.0, 0.524], ["Si", 0.8333, 0.3333, 0.524], ["Si", 0.0, 0.6667, 0.524], ["Si", 0.0, 0.1667, 0.524], ["C", 0.1667, 0.6667, 0.5092], ["C", 0.3333, 0.0, 0.5092], ["C", 0.1667, 0.1667, 0.5092], ["C", 0.3333, 0.5, 0.5092], ["C", 0.5, 0.8333, 0.5092], ["C", 0.5, 0.3333, 0.5092], ["C", 0.6667, 0.6667, 0.5092], ["C", 0.8333, 0.0, 0.5092], ["C", 0.6667, 0.1667, 0.5092], ["C", 0.8333, 0.5, 0.5092], ["C", 0.0, 0.8333, 0.5092], ["C", 0.0, 0.3333, 0.5092], ["Si", 0.1667, 0.6667, 0.465], ["Si", 0.3333, 0.0, 0.465], ["Si", 0.1667, 0.1667, 0.465], ["Si", 0.3333, 0.5, 0.465], ["Si", 0.5, 0.8333, 0.465], ["Si", 0.5, 0.3333, 0.465], ["Si", 0.6667, 0.6667, 0.465], ["Si", 0.8333, 0.0, 0.465], ["Si", 0.6667, 0.1667, 0.465], ["Si", 0.8333, 0.5, 0.465], ["Si", 0.0, 0.8333, 0.465], ["Si", 0.0, 0.3333, 0.465], ["C", 1.0, 0.5, 0.4504], ["C", 0.1667, 0.8333, 0.4504], ["C", 0.0, 0.0, 0.4504], ["C", 0.1667, 0.3333, 0.4504], ["C", 0.3333, 0.6667, 0.4504], ["C", 0.3333, 0.1667, 0.4504], ["C", 0.5, 0.5, 0.4504], ["C", 0.6667, 0.8333, 0.4504], ["C", 0.5, 1.0, 0.4504], ["C", 0.6667, 0.3333, 0.4504], ["C", 0.8333, 0.6667, 0.4504], ["C", 0.8333, 0.1667, 0.4504], ["Si", 1.0, 0.5, 0.406], ["Si", 0.1667, 0.8333, 0.406], ["Si", 0.0, 0.0, 0.406], ["Si", 0.1667, 0.3333, 0.406], ["Si", 0.3333, 0.6667, 0.406], ["Si", 0.3333, 0.1667, 0.406], ["Si", 0.5, 0.5, 0.406], ["Si", 0.6667, 0.8333, 0.406], ["Si", 0.5, 1.0, 0.406], ["Si", 0.6667, 0.3333, 0.406], ["Si", 0.8333, 0.6667, 0.406], ["Si", 0.8333, 0.1667, 0.406], ["C", 0.1667, 0.6667, 0.3912], ["C", 0.3333, 0.0, 0.3912], ["C", 0.1667, 0.1667, 0.3912], ["C", 0.3333, 0.5, 0.3912], ["C", 0.5, 0.8333, 0.3912], ["C", 0.5, 0.3333, 0.3912], ["C", 0.6667, 0.6667, 0.3912], ["C", 0.8333, 0.0, 0.3912], ["C", 0.6667, 0.1667, 0.3912], ["C", 0.8333, 0.5, 0.3912], ["C", 0.0, 0.8333, 0.3912], ["C", 0.0, 0.3333, 0.3912], ["H", 0.1667, 0.6667, 0.3662], ["H", 0.3333, 0.0, 0.3662], ["H", 0.1667, 0.1667, 0.3662], ["H", 0.3333, 0.5, 0.3662], ["H", 0.5, 0.8333, 0.3662], ["H", 0.5, 0.3333, 0.3662], ["H", 0.6667, 0.6667, 0.3662], ["H", 0.8333, 0.0, 0.3662], ["H", 0.6667, 0.1667, 0.3662], ["H", 0.8333, 0.5, 0.3662], ["H", 0.0, 0.8333, 0.3662], ["H", 0.0, 0.3333, 0.3662], ["Si", 0.0035, 0.5052, 0.9988], ["Si", 0.167, 0.8377, 0.9995], ["Si", 0.0028, 0.0034, 0.9993], ["Si", 0.166, 0.3385, 0.9984], ["Si", 0.3357, 0.6709, 1.0], ["Si", 0.3372, 0.1758, 0.9991], ["Si", 0.5016, 0.5044, 0.0004], ["Si", 0.666, 0.8358, 0.0004], ["Si", 0.5024, 0.0029, 0.9996], ["Si", 0.6663, 0.3386, 0.999], ["Si", 0.8353, 0.673, 0.0012], ["Si", 0.8377, 0.1751, 0.9985], ["C", 0.1689, 0.6714, 0.0142], ["C", 0.335, 0.0055, 0.0133], ["C", 0.1682, 0.1722, 0.0136], ["C", 0.3337, 0.503, 0.0141], ["C", 0.5006, 0.8364, 0.0153], ["C", 0.5019, 0.3388, 0.0153], ["C", 0.6672, 0.6701, 0.0155], ["C", 0.8347, 0.0048, 0.0132], ["C", 0.6687, 0.1714, 0.0134], ["C", 0.8358, 0.504, 0.0136], ["C", 0.0023, 0.8378, 0.0153], ["C", 0.002, 0.3388, 0.0146], ["Si", 0.1669, 0.6673, 0.0586], ["Si", 0.3335, 0.001, 0.0583], ["Si", 0.167, 0.1679, 0.0583], ["Si", 0.3331, 0.5002, 0.0587], ["Si", 0.4999, 0.8337, 0.0591], ["Si", 0.5003, 0.3342, 0.059], ["Si", 0.6665, 0.667, 0.0593], ["Si", 0.8337, 0.0011, 0.0583], ["Si", 0.6671, 0.1675, 0.0583], ["Si", 0.8338, 0.5004, 0.0585], ["Si", 0.0006, 0.8342, 0.0591], ["Si", 0.0004, 0.3343, 0.0586], ["C", 0.1667, 0.5, 0.0736], ["C", 0.3333, 0.8333, 0.0736], ["C", 0.1667, 1.0, 0.0736], ["C", 0.3333, 0.3333, 0.0736], ["C", 0.5, 0.6667, 0.0736], ["C", 0.5, 0.1667, 0.0736], ["C", 0.6667, 0.5, 0.0736], ["C", 0.8333, 0.8333, 0.0736], ["C", 0.6667, 1.0, 0.0736], ["C", 0.8333, 0.3333, 0.0736], ["C", 0.0, 0.6667, 0.0736], ["C", 0.0, 0.1667, 0.0736], ["Si", 0.1667, 0.5, 0.118], ["Si", 0.3333, 0.8333, 0.118], ["Si", 0.1667, 1.0, 0.118], ["Si", 0.3333, 0.3333, 0.118], ["Si", 0.5, 0.6667, 0.118], ["Si", 0.5, 0.1667, 0.118], ["Si", 0.6667, 0.5, 0.118], ["Si", 0.8333, 0.8333, 0.118], ["Si", 0.6667, 1.0, 0.118], ["Si", 0.8333, 0.3333, 0.118], ["Si", 0.0, 0.6667, 0.118], ["Si", 0.0, 0.1667, 0.118], ["C", 0.1667, 0.6667, 0.1327], ["C", 0.3333, 0.0, 0.1327], ["C", 0.1667, 0.1667, 0.1327], ["C", 0.3333, 0.5, 0.1327], ["C", 0.5, 0.8333, 0.1327], ["C", 0.5, 0.3333, 0.1327], ["C", 0.6667, 0.6667, 0.1327], ["C", 0.8333, 0.0, 0.1327], ["C", 0.6667, 0.1667, 0.1327], ["C", 0.8333, 0.5, 0.1327], ["C", 0.0, 0.8333, 0.1327], ["C", 0.0, 0.3333, 0.1327], ["Si", 0.1667, 0.6667, 0.177], ["Si", 0.3333, 0.0, 0.177], ["Si", 0.1667, 0.1667, 0.177], ["Si", 0.3333, 0.5, 0.177], ["Si", 0.5, 0.8333, 0.177], ["Si", 0.5, 0.3333, 0.177], ["Si", 0.6667, 0.6667, 0.177], ["Si", 0.8333, 0.0, 0.177], ["Si", 0.6667, 0.1667, 0.177], ["Si", 0.8333, 0.5, 0.177], ["Si", 0.0, 0.8333, 0.177], ["Si", 0.0, 0.3333, 0.177], ["C", 1.0, 0.5, 0.1916], ["C", 0.1667, 0.8333, 0.1916], ["C", 0.0, 0.0, 0.1916], ["C", 0.1667, 0.3333, 0.1916], ["C", 0.3333, 0.6667, 0.1916], ["C", 0.3333, 0.1667, 0.1916], ["C", 0.5, 0.5, 0.1916], ["C", 0.6667, 0.8333, 0.1916], ["C", 0.5, 1.0, 0.1916], ["C", 0.6667, 0.3333, 0.1916], ["C", 0.8333, 0.6667, 0.1916], ["C", 0.8333, 0.1667, 0.1916], ["Si", 1.0, 0.5, 0.2359], ["Si", 0.1667, 0.8333, 0.2359], ["Si", 0.0, 0.0, 0.2359], ["Si", 0.1667, 0.3333, 0.2359], ["Si", 0.3333, 0.6667, 0.2359], ["Si", 0.3333, 0.1667, 0.2359], ["Si", 0.5, 0.5, 0.2359], ["Si", 0.6667, 0.8333, 0.2359], ["Si", 0.5, 1.0, 0.2359], ["Si", 0.6667, 0.3333, 0.2359], ["Si", 0.8333, 0.6667, 0.2359], ["Si", 0.8333, 0.1667, 0.2359], ["C", 0.1667, 0.6667, 0.2507], ["C", 0.3333, 0.0, 0.2507], ["C", 0.1667, 0.1667, 0.2507], ["C", 0.3333, 0.5, 0.2507], ["C", 0.5, 0.8333, 0.2507], ["C", 0.5, 0.3333, 0.2507], ["C", 0.6667, 0.6667, 0.2507], ["C", 0.8333, 0.0, 0.2507], ["C", 0.6667, 0.1667, 0.2507], ["C", 0.8333, 0.5, 0.2507], ["C", 0.0, 0.8333, 0.2507], ["C", 0.0, 0.3333, 0.2507], ["H", 0.1667, 0.6667, 0.2758], ["H", 0.3333, 0.0, 0.2758], ["H", 0.1667, 0.1667, 0.2758], ["H", 0.3333, 0.5, 0.2758], ["H", 0.5, 0.8333, 0.2758], ["H", 0.5, 0.3333, 0.2758], ["H", 0.6667, 0.6667, 0.2758], ["H", 0.8333, 0.0, 0.2758], ["H", 0.6667, 0.1667, 0.2758], ["H", 0.8333, 0.5, 0.2758], ["H", 0.0, 0.8333, 0.2758], ["H", 0.0, 0.3333, 0.2758], ["Ti", 0.5316, 0.0563, 0.8241], ["O", 0.8254, 0.6814, 0.6798], ["O", 0.0277, 0.7151, 0.9113], ["O", 0.1532, 0.8227, 0.6791], ["O", 0.8359, 0.3228, 0.9018], ["Ti", 0.709, 0.3618, 0.7751], ["Ti", 0.6957, 0.6868, 0.9363], ["O", 0.1561, 0.8298, 0.9609], ["O", 0.6389, 0.9836, 0.9052], ["O", 0.4434, 0.4337, 0.7855], ["O", 0.6517, 0.3424, 0.9611], ["O", 0.5088, 0.2038, 0.9045], ["Ti", 0.5627, 0.4916, 0.873], ["O", 0.4008, 0.3827, 0.904], ["O", 0.3769, 0.0268, 0.8447], ["O", 0.7427, 0.5528, 0.7822], ["Ti", 0.9246, 0.7174, 0.7674], ["O", 0.1938, 0.2161, 0.8496], ["O", 0.7331, 0.4791, 0.8592], ["O", 0.4684, 0.6221, 0.7389], ["O", 0.0002, 0.5539, 0.8599], ["O", 0.3287, 0.6639, 0.6807], ["O", 0.6575, 0.34, 0.6816], ["O", 0.1616, 0.3523, 0.9598], ["O", 0.8229, 0.9781, 0.7359], ["Ti", 0.9897, 0.299, 0.7995], ["O", 0.969, 0.2254, 0.7562], ["O", 0.1586, 0.5119, 0.9107], ["O", 0.8554, 0.9723, 0.8569], ["O", 0.1672, 0.5206, 0.7281], ["O", 0.3031, 0.3434, 0.7263], ["Ti", 0.0404, 0.8968, 0.9293], ["Ti", 0.7729, 0.9299, 0.8147], ["Ti", 0.5698, 0.185, 0.7132], ["O", 0.5775, 0.3612, 0.7388], ["Ti", 0.0066, 0.0562, 0.7669], ["O", 0.036, 0.9217, 0.737], ["Ti", 0.4912, 0.8455, 0.9341], ["O", 0.4602, 0.3445, 0.845], ["O", 0.9789, 0.3023, 0.847], ["Mg", 0.3337, 0.4991, 0.9324], ["O", 0.5063, 0.0502, 0.6804], ["Mg", 0.3247, 0.1536, 0.875], ["O", 0.76, 0.2781, 0.7402], ["O", 0.356, 0.2019, 0.9612], ["Mg", 0.1835, 0.553, 0.8638], ["O", 0.6492, 0.8191, 0.9621], ["O", 0.8324, 0.8246, 0.9093], ["Mg", 0.9103, 0.6804, 0.872], ["Mg", 0.0034, 0.3325, 0.7074], ["Ti", 0.0127, 0.1616, 0.8628], ["O", 0.559, 0.2012, 0.7931], ["Ti", 0.1515, 0.6771, 0.9313], ["O", 0.0608, 0.8464, 0.8494], ["Ti", 0.3236, 0.3799, 0.8242], ["O", 0.0069, 0.5096, 0.6802], ["O", 0.1604, 0.0233, 0.9044], ["O", 0.0176, 0.5108, 0.9601], ["O", 0.447, 0.8994, 0.7947], ["Mg", 0.6695, 0.5167, 0.7043], ["O", 0.2928, 0.127, 0.6797], ["Ti", 0.8303, 0.8491, 0.7059], ["O", 0.3305, 0.8041, 0.9125], ["Ti", 0.658, 0.1666, 0.898], ["O", 0.561, 0.0251, 0.7371], ["Ti", 0.191, 0.9742, 0.7075], ["O", 0.3682, 0.5364, 0.8469], ["O", 0.5064, 0.9872, 0.9615], ["O", 0.602, 0.8937, 0.8436], ["O", 0.9608, 0.6195, 0.7345], ["O", 0.6914, 0.842, 0.6806], ["Ti", 0.9979, 0.3285, 0.9318], ["O", 0.0405, 0.7132, 0.7943], ["O", 0.8421, 0.1837, 0.6825], ["O", 0.0134, 0.9981, 0.9616], ["O", 0.1756, 0.4108, 0.8017], ["O", 0.8598, 0.2015, 0.9603], ["O", 0.2503, 0.968, 0.7885], ["O", 0.6628, 0.6842, 0.8586], ["Ti", 0.3363, 0.5231, 0.7081], ["O", 0.0146, 0.2086, 0.9037], ["Ti", 0.1165, 0.6477, 0.7125], ["O", 0.0017, 0.979, 0.6808], ["Ti", 0.5027, 0.3316, 0.9352], ["O", 0.8558, 0.3751, 0.8035], ["O", 0.1711, 0.3598, 0.68], ["Ti", 0.7491, 0.0919, 0.75], ["O", 0.8858, 0.8723, 0.7883], ["O", 0.3705, 0.1082, 0.7337], ["O", 0.2424, 0.8347, 0.7314], ["O", 0.5037, 0.5079, 0.9613], ["Mg", 0.4335, 0.7309, 0.8209], ["Ti", 0.5935, 0.6179, 0.7678], ["O", 0.7414, 0.6917, 0.735], ["Ti", 0.1878, 0.8404, 0.8257], ["O", 0.2607, 0.7242, 0.8378], ["Ti", 0.3713, 0.2813, 0.7542], ["O", 0.6714, 0.1774, 0.8552], ["O", 0.9698, 0.1127, 0.8087], ["O", 0.4942, 0.5122, 0.6809], ["O", 0.1957, 0.1669, 0.7746], ["O", 0.6623, 0.5255, 0.9132], ["O", 0.7279, 0.0582, 0.7921], ["Ti", 0.6775, 0.841, 0.8795], ["O", 0.3393, 0.6738, 0.9611], ["Ti", 0.8432, 0.3943, 0.8527], ["Ti", 0.3669, 0.9543, 0.7623], ["O", 0.5378, 0.7063, 0.9105], ["O", 0.8313, 0.6884, 0.9631], ["O", 0.6077, 0.7488, 0.7956]]}, "structure_after_r2scan": {"lattice_angstrom": [[9.228, 5.328, 0.0], [-9.228, 5.328, 0.0], [0.0, 0.0, 42.69]], "sites_fractional": [["Si", 0.9995, 0.4994, 0.6421], ["Si", 0.1636, 0.829, 0.6405], ["Si", 0.9954, 0.9962, 0.6416], ["Si", 0.1652, 0.3342, 0.6429], ["Si", 0.3313, 0.664, 0.643], ["Si", 0.325, 0.1592, 0.6422], ["Si", 0.4961, 0.4991, 0.6425], ["Si", 0.666, 0.8326, 0.6419], ["Si", 0.4993, 0.0055, 0.6426], ["Si", 0.6647, 0.3311, 0.642], ["Si", 0.831, 0.667, 0.641], ["Si", 0.8306, 0.1674, 0.6444], ["C", 0.166, 0.6645, 0.6271], ["C", 0.3305, 0.997, 0.6269], ["C", 0.1625, 0.1655, 0.628], ["C", 0.3319, 0.4994, 0.6273], ["C", 0.4984, 0.8347, 0.6295], ["C", 0.4956, 0.33, 0.6288], ["C", 0.6632, 0.665, 0.6269], ["C", 0.8309, 0.0007, 0.6279], ["C", 0.6663, 0.1671, 0.6274], ["C", 0.8317, 0.4993, 0.628], ["C", 0.9986, 0.8318, 0.6266], ["C", 0.9977, 0.332, 0.628], ["Si", 0.1667, 0.6659, 0.5829], ["Si", 0.333, 0.9995, 0.5829], ["Si", 0.1657, 0.1666, 0.5834], ["Si", 0.333, 0.4999, 0.5832], ["Si", 0.4996, 0.8336, 0.5837], ["Si", 0.4989, 0.3325, 0.5836], ["Si", 0.6658, 0.6663, 0.5829], ["Si", 0.833, 0.0006, 0.5834], ["Si", 0.6669, 0.1667, 0.5832], ["Si", 0.8331, 0.4996, 0.5832], ["Si", 0.9997, 0.833, 0.5827], ["Si", 0.9994, 0.3327, 0.5835], ["C", 0.1667, 0.5, 0.5683], ["C", 0.3333, 0.8333, 0.5683], ["C", 0.1667, 1.0, 0.5683], ["C", 0.3333, 0.3333, 0.5683], ["C", 0.5, 0.6667, 0.5683], ["C", 0.5, 0.1667, 0.5683], ["C", 0.6667, 0.5, 0.5683], ["C", 0.8333, 0.8333, 0.5683], ["C", 0.6667, 1.0, 0.5683], ["C", 0.8333, 0.3333, 0.5683], ["C", 0.0, 0.6667, 0.5683], ["C", 0.0, 0.1667, 0.5683], ["Si", 0.1667, 0.5, 0.524], ["Si", 0.3333, 0.8333, 0.524], ["Si", 0.1667, 1.0, 0.524], ["Si", 0.3333, 0.3333, 0.524], ["Si", 0.5, 0.6667, 0.524], ["Si", 0.5, 0.1667, 0.524], ["Si", 0.6667, 0.5, 0.524], ["Si", 0.8333, 0.8333, 0.524], ["Si", 0.6667, 1.0, 0.524], ["Si", 0.8333, 0.3333, 0.524], ["Si", 0.0, 0.6667, 0.524], ["Si", 0.0, 0.1667, 0.524], ["C", 0.1667, 0.6667, 0.5092], ["C", 0.3333, 0.0, 0.5092], ["C", 0.1667, 0.1667, 0.5092], ["C", 0.3333, 0.5, 0.5092], ["C", 0.5, 0.8333, 0.5092], ["C", 0.5, 0.3333, 0.5092], ["C", 0.6667, 0.6667, 0.5092], ["C", 0.8333, 0.0, 0.5092], ["C", 0.6667, 0.1667, 0.5092], ["C", 0.8333, 0.5, 0.5092], ["C", 0.0, 0.8333, 0.5092], ["C", 0.0, 0.3333, 0.5092], ["Si", 0.1667, 0.6667, 0.465], ["Si", 0.3333, 0.0, 0.465], ["Si", 0.1667, 0.1667, 0.465], ["Si", 0.3333, 0.5, 0.465], ["Si", 0.5, 0.8333, 0.465], ["Si", 0.5, 0.3333, 0.465], ["Si", 0.6667, 0.6667, 0.465], ["Si", 0.8333, 0.0, 0.465], ["Si", 0.6667, 0.1667, 0.465], ["Si", 0.8333, 0.5, 0.465], ["Si", 0.0, 0.8333, 0.465], ["Si", 0.0, 0.3333, 0.465], ["C", 1.0, 0.5, 0.4504], ["C", 0.1667, 0.8333, 0.4504], ["C", 0.0, 0.0, 0.4504], ["C", 0.1667, 0.3333, 0.4504], ["C", 0.3333, 0.6667, 0.4504], ["C", 0.3333, 0.1667, 0.4504], ["C", 0.5, 0.5, 0.4504], ["C", 0.6667, 0.8333, 0.4504], ["C", 0.5, 1.0, 0.4504], ["C", 0.6667, 0.3333, 0.4504], ["C", 0.8333, 0.6667, 0.4504], ["C", 0.8333, 0.1667, 0.4504], ["Si", 1.0, 0.5, 0.406], ["Si", 0.1667, 0.8333, 0.406], ["Si", 0.0, 0.0, 0.406], ["Si", 0.1667, 0.3333, 0.406], ["Si", 0.3333, 0.6667, 0.406], ["Si", 0.3333, 0.1667, 0.406], ["Si", 0.5, 0.5, 0.406], ["Si", 0.6667, 0.8333, 0.406], ["Si", 0.5, 1.0, 0.406], ["Si", 0.6667, 0.3333, 0.406], ["Si", 0.8333, 0.6667, 0.406], ["Si", 0.8333, 0.1667, 0.406], ["C", 0.1667, 0.6667, 0.3912], ["C", 0.3333, 0.0, 0.3912], ["C", 0.1667, 0.1667, 0.3912], ["C", 0.3333, 0.5, 0.3912], ["C", 0.5, 0.8333, 0.3912], ["C", 0.5, 0.3333, 0.3912], ["C", 0.6667, 0.6667, 0.3912], ["C", 0.8333, 0.0, 0.3912], ["C", 0.6667, 0.1667, 0.3912], ["C", 0.8333, 0.5, 0.3912], ["C", 0.0, 0.8333, 0.3912], ["C", 0.0, 0.3333, 0.3912], ["H", 0.1667, 0.6667, 0.3662], ["H", 0.3333, 0.0, 0.3662], ["H", 0.1667, 0.1667, 0.3662], ["H", 0.3333, 0.5, 0.3662], ["H", 0.5, 0.8333, 0.3662], ["H", 0.5, 0.3333, 0.3662], ["H", 0.6667, 0.6667, 0.3662], ["H", 0.8333, 0.0, 0.3662], ["H", 0.6667, 0.1667, 0.3662], ["H", 0.8333, 0.5, 0.3662], ["H", 0.0, 0.8333, 0.3662], ["H", 0.0, 0.3333, 0.3662], ["Si", 0.004, 0.5009, 0.9989], ["Si", 0.1667, 0.8327, 0.9995], ["Si", 0.0034, 0.999, 0.9993], ["Si", 0.1669, 0.3343, 0.9991], ["Si", 0.3361, 0.6671, 0.0001], ["Si", 0.3373, 0.1713, 0.9992], ["Si", 0.5023, 0.5003, 0.0006], ["Si", 0.6659, 0.8313, 0.0004], ["Si", 0.5033, 0.9988, 0.9995], ["Si", 0.6666, 0.3343, 0.9992], ["Si", 0.8358, 0.6691, 0.0015], ["Si", 0.8384, 0.1709, 0.9988], ["C", 0.1691, 0.6676, 0.0141], ["C", 0.3354, 0.0015, 0.0129], ["C", 0.1686, 0.1682, 0.0136], ["C", 0.3347, 0.4998, 0.0141], ["C", 0.501, 0.833, 0.0153], ["C", 0.5022, 0.3349, 0.0152], ["C", 0.6677, 0.6666, 0.0155], ["C", 0.8351, 0.0009, 0.013], ["C", 0.6692, 0.1678, 0.0133], ["C", 0.836, 0.5003, 0.0135], ["C", 0.0028, 0.834, 0.0154], ["C", 0.0025, 0.3351, 0.0147], ["Si", 0.1669, 0.6667, 0.0586], ["Si", 0.3335, 0.0002, 0.0582], ["Si", 0.167, 0.1671, 0.0584], ["Si", 0.3333, 0.4997, 0.0587], ["Si", 0.4999, 0.8331, 0.0591], ["Si", 0.5003, 0.3336, 0.059], ["Si", 0.6665, 0.6664, 0.0593], ["Si", 0.8336, 0.0003, 0.0582], ["Si", 0.6672, 0.1669, 0.0583], ["Si", 0.8338, 0.4997, 0.0585], ["Si", 0.0007, 0.8335, 0.0591], ["Si", 0.0004, 0.3336, 0.0587], ["C", 0.1667, 0.5, 0.0736], ["C", 0.3333, 0.8333, 0.0736], ["C", 0.1667, 1.0, 0.0736], ["C", 0.3333, 0.3333, 0.0736], ["C", 0.5, 0.6667, 0.0736], ["C", 0.5, 0.1667, 0.0736], ["C", 0.6667, 0.5, 0.0736], ["C", 0.8333, 0.8333, 0.0736], ["C", 0.6667, 1.0, 0.0736], ["C", 0.8333, 0.3333, 0.0736], ["C", 0.0, 0.6667, 0.0736], ["C", 0.0, 0.1667, 0.0736], ["Si", 0.1667, 0.5, 0.118], ["Si", 0.3333, 0.8333, 0.118], ["Si", 0.1667, 1.0, 0.118], ["Si", 0.3333, 0.3333, 0.118], ["Si", 0.5, 0.6667, 0.118], ["Si", 0.5, 0.1667, 0.118], ["Si", 0.6667, 0.5, 0.118], ["Si", 0.8333, 0.8333, 0.118], ["Si", 0.6667, 1.0, 0.118], ["Si", 0.8333, 0.3333, 0.118], ["Si", 0.0, 0.6667, 0.118], ["Si", 0.0, 0.1667, 0.118], ["C", 0.1667, 0.6667, 0.1327], ["C", 0.3333, 0.0, 0.1327], ["C", 0.1667, 0.1667, 0.1327], ["C", 0.3333, 0.5, 0.1327], ["C", 0.5, 0.8333, 0.1327], ["C", 0.5, 0.3333, 0.1327], ["C", 0.6667, 0.6667, 0.1327], ["C", 0.8333, 0.0, 0.1327], ["C", 0.6667, 0.1667, 0.1327], ["C", 0.8333, 0.5, 0.1327], ["C", 0.0, 0.8333, 0.1327], ["C", 0.0, 0.3333, 0.1327], ["Si", 0.1667, 0.6667, 0.177], ["Si", 0.3333, 0.0, 0.177], ["Si", 0.1667, 0.1667, 0.177], ["Si", 0.3333, 0.5, 0.177], ["Si", 0.5, 0.8333, 0.177], ["Si", 0.5, 0.3333, 0.177], ["Si", 0.6667, 0.6667, 0.177], ["Si", 0.8333, 0.0, 0.177], ["Si", 0.6667, 0.1667, 0.177], ["Si", 0.8333, 0.5, 0.177], ["Si", 0.0, 0.8333, 0.177], ["Si", 0.0, 0.3333, 0.177], ["C", 1.0, 0.5, 0.1916], ["C", 0.1667, 0.8333, 0.1916], ["C", 0.0, 0.0, 0.1916], ["C", 0.1667, 0.3333, 0.1916], ["C", 0.3333, 0.6667, 0.1916], ["C", 0.3333, 0.1667, 0.1916], ["C", 0.5, 0.5, 0.1916], ["C", 0.6667, 0.8333, 0.1916], ["C", 0.5, 1.0, 0.1916], ["C", 0.6667, 0.3333, 0.1916], ["C", 0.8333, 0.6667, 0.1916], ["C", 0.8333, 0.1667, 0.1916], ["Si", 1.0, 0.5, 0.2359], ["Si", 0.1667, 0.8333, 0.2359], ["Si", 0.0, 0.0, 0.2359], ["Si", 0.1667, 0.3333, 0.2359], ["Si", 0.3333, 0.6667, 0.2359], ["Si", 0.3333, 0.1667, 0.2359], ["Si", 0.5, 0.5, 0.2359], ["Si", 0.6667, 0.8333, 0.2359], ["Si", 0.5, 1.0, 0.2359], ["Si", 0.6667, 0.3333, 0.2359], ["Si", 0.8333, 0.6667, 0.2359], ["Si", 0.8333, 0.1667, 0.2359], ["C", 0.1667, 0.6667, 0.2507], ["C", 0.3333, 0.0, 0.2507], ["C", 0.1667, 0.1667, 0.2507], ["C", 0.3333, 0.5, 0.2507], ["C", 0.5, 0.8333, 0.2507], ["C", 0.5, 0.3333, 0.2507], ["C", 0.6667, 0.6667, 0.2507], ["C", 0.8333, 0.0, 0.2507], ["C", 0.6667, 0.1667, 0.2507], ["C", 0.8333, 0.5, 0.2507], ["C", 0.0, 0.8333, 0.2507], ["C", 0.0, 0.3333, 0.2507], ["H", 0.1667, 0.6667, 0.2758], ["H", 0.3333, 0.0, 0.2758], ["H", 0.1667, 0.1667, 0.2758], ["H", 0.3333, 0.5, 0.2758], ["H", 0.5, 0.8333, 0.2758], ["H", 0.5, 0.3333, 0.2758], ["H", 0.6667, 0.6667, 0.2758], ["H", 0.8333, 0.0, 0.2758], ["H", 0.6667, 0.1667, 0.2758], ["H", 0.8333, 0.5, 0.2758], ["H", 0.0, 0.8333, 0.2758], ["H", 0.0, 0.3333, 0.2758], ["Ti", 0.5549, 0.0241, 0.8247], ["O", 0.8221, 0.672, 0.6795], ["O", 0.0238, 0.7006, 0.9116], ["O", 0.1607, 0.8179, 0.6795], ["O", 0.8423, 0.3104, 0.9021], ["Ti", 0.7261, 0.3388, 0.7755], ["Ti", 0.6892, 0.6684, 0.937], ["O", 0.1535, 0.8191, 0.9608], ["O", 0.6432, 0.9721, 0.9053], ["O", 0.472, 0.4183, 0.7853], ["O", 0.6516, 0.3351, 0.961], ["O", 0.5115, 0.187, 0.9045], ["Ti", 0.5568, 0.4713, 0.8719], ["O", 0.4047, 0.3749, 0.9037], ["O", 0.397, 0.9938, 0.8443], ["O", 0.7629, 0.5315, 0.7828], ["Ti", 0.9396, 0.6944, 0.771], ["O", 0.2063, 0.1908, 0.8513], ["O", 0.7425, 0.4631, 0.8586], ["O", 0.4711, 0.6031, 0.7404], ["O", 0.0098, 0.5367, 0.8596], ["O", 0.3245, 0.6511, 0.6816], ["O", 0.6638, 0.3323, 0.6811], ["O", 0.1647, 0.3454, 0.9603], ["O", 0.8373, 0.9574, 0.7374], ["Ti", 0.0134, 0.2862, 0.8018], ["O", 0.9947, 0.2058, 0.7588], ["O", 0.1628, 0.501, 0.9108], ["O", 0.8691, 0.9571, 0.8578], ["O", 0.1723, 0.5077, 0.7285], ["O", 0.3169, 0.3273, 0.7281], ["Ti", 0.036, 0.8815, 0.9302], ["Ti", 0.7983, 0.9156, 0.8153], ["Ti", 0.6035, 0.1757, 0.7119], ["O", 0.6023, 0.3472, 0.7392], ["Ti", 0.0476, 0.0535, 0.7689], ["O", 0.1014, 0.9678, 0.7358], ["Ti", 0.4933, 0.8382, 0.9344], ["O", 0.4707, 0.3083, 0.8454], ["O", 0.002, 0.2908, 0.8489], ["Mg", 0.3367, 0.4908, 0.9326], ["O", 0.5033, 0.039, 0.6806], ["Mg", 0.3245, 0.1067, 0.8736], ["O", 0.7935, 0.2709, 0.7405], ["O", 0.3558, 0.1951, 0.9609], ["Mg", 0.18, 0.514, 0.8629], ["O", 0.6459, 0.8088, 0.9622], ["O", 0.8292, 0.8173, 0.9112], ["Mg", 0.9259, 0.6636, 0.8703], ["Mg", 0.9977, 0.3299, 0.7062], ["Ti", 0.029, 0.1445, 0.8653], ["O", 0.5769, 0.1693, 0.7915], ["Ti", 0.1532, 0.6665, 0.9309], ["O", 0.0919, 0.8293, 0.8496], ["Ti", 0.341, 0.3396, 0.8227], ["O", 0.0102, 0.5052, 0.6807], ["O", 0.1552, 0.0041, 0.9042], ["O", 0.0203, 0.5026, 0.9601], ["O", 0.4644, 0.8702, 0.794], ["Mg", 0.6724, 0.5028, 0.7041], ["O", 0.2962, 0.1245, 0.68], ["Ti", 0.8241, 0.8355, 0.7031], ["O", 0.3314, 0.7989, 0.913], ["Ti", 0.665, 0.1539, 0.898], ["O", 0.5931, 0.0164, 0.7361], ["Ti", 0.2362, 0.977, 0.7084], ["O", 0.4048, 0.505, 0.8459], ["O", 0.5094, 0.9809, 0.9613], ["O", 0.6177, 0.8796, 0.843], ["O", 0.9942, 0.6381, 0.7345], ["O", 0.6801, 0.8299, 0.6807], ["Ti", 0.0028, 0.3185, 0.9327], ["O", 0.0546, 0.6786, 0.7965], ["O", 0.8277, 0.1784, 0.6826], ["O", 0.0148, 0.9899, 0.9616], ["O", 0.1978, 0.4002, 0.8045], ["O", 0.8613, 0.1942, 0.9605], ["O", 0.2654, 0.9376, 0.7879], ["O", 0.678, 0.6719, 0.8603], ["Ti", 0.337, 0.5042, 0.709], ["O", 0.0246, 0.1977, 0.9053], ["Ti", 0.1405, 0.6474, 0.7112], ["O", 0.9786, 0.9702, 0.6798], ["Ti", 0.5029, 0.3167, 0.9346], ["O", 0.8705, 0.3525, 0.8042], ["O", 0.1693, 0.3469, 0.6811], ["Ti", 0.7753, 0.0762, 0.7513], ["O", 0.9254, 0.8647, 0.788], ["O", 0.4054, 0.1017, 0.7344], ["O", 0.2803, 0.8297, 0.73], ["O", 0.5059, 0.5012, 0.9612], ["Mg", 0.4551, 0.701, 0.8215], ["Ti", 0.6084, 0.6041, 0.7667], ["O", 0.751, 0.6757, 0.7356], ["Ti", 0.2099, 0.8089, 0.8254], ["O", 0.2798, 0.6898, 0.8383], ["Ti", 0.3939, 0.2669, 0.7547], ["O", 0.6861, 0.1622, 0.8552], ["O", 0.9904, 0.0974, 0.8107], ["O", 0.4938, 0.5027, 0.6813], ["O", 0.2366, 0.1711, 0.7829], ["O", 0.663, 0.5143, 0.9124], ["O", 0.7467, 0.0372, 0.7934], ["Ti", 0.6882, 0.8245, 0.8813], ["O", 0.3397, 0.6671, 0.961], ["Ti", 0.8496, 0.3779, 0.8529], ["Ti", 0.3968, 0.9427, 0.7631], ["O", 0.5373, 0.6947, 0.9104], ["O", 0.8309, 0.6806, 0.9632], ["O", 0.6391, 0.7338, 0.7965]]}, "definitions": "The barrier for holes is the channel's valence edge less the insulator's, and that for electrons is the insulator's conduction edge less the channel's. By our own rule, the glass's valence edge passes over one filled level for every 20 anions, which in oxides usually puts it 0.2 to 0.7 eV under the highest, and with nitrogen can put it further. Its conduction edge passes over up to as many empty levels that are spread over fewer than ten atoms.", "run_times": ["r²SCAN and HSE06 on the channel's crystal (8 atoms): 8 s on 16 vCPUs (Intel Xeon).", "melt, quench and vibrations of the glass with PET-MAD, 6 runs (112 atoms): 972 to 2,424 s each on 4 vCPUs (AMD EPYC, Intel Xeon).", "r²SCAN relaxation of the glass in the DFT code, 6 runs (112 atoms): 148 to 806 s each on 16 vCPUs (AMD EPYC).", "levels of the glass in the DFT code, once with HSE06 and twice with dielectric-dependent PBE0, 6 runs (112 atoms): 353 to 775 s each on 16 vCPUs (AMD EPYC, Intel Xeon).", "melt and quench of the insulator on the channel with PET-MAD, 10 runs (278 atoms): 1,102 to 1,633 s each on 16 vCPUs (AMD EPYC).", "r²SCAN relaxation of the stack in the DFT code, 10 runs (374 atoms): 204 to 408 s each on 16 vCPUs (AMD EPYC, Intel Xeon)."]}